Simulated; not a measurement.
{"formula": "AgMnF6", "space_group": "P-1", "property": "electronic permittivity and Born charges", "method": {"name": "HSE06 perturbation theory, with the ions held, on the structure from r²SCAN+U (U = 1.7 eV on Mn), in its magnetic order", "program": "dft", "known_error": "In our tests of HSE06 on 15 magnetic insulators, beside four in which it gave no value or didn't finish, the electronic permittivity was typically 6% from the measured one, and no crystal's mean error was much over 10%, except in two compounds of Eu, whose values were 20 and 51% too high, but no tested crystal had a moment on a 4d or 5d metal."}, "notes": ["The indices and the reflectance, at normal incidence, hold well below the gap and above the vibrations, and the polarisability is by Clausius and Mossotti's relation. A single permittivity is a mean over directions, and the single index and the reflectance follow from the mean electronic permittivity. The principal indices are listed lowest first, and the birefringence is their spread.", "Tensors have x along a and y in the plane of a and b, and a Born tensor is that of the atom at its site's listed position, with a row for each direction of the field. An element's sites are numbered in the structure's order.", "The structure's stability wasn't tested in HSE06.", "The remaining notes are on the crystal's structure and ground state.", "r²SCAN+U can choose the wrong magnetic order, or give one to a crystal that really has none."], "caution": "Some of these results are doubtful; see the notes after them.", "structure": {"cell": {"a": 4.91, "b": 5.148, "c": 5.296, "alpha": 65.93, "beta": 89.32, "gamma": 59.11}, "sites": [["Ag", "1a", 0, 0, 0], ["Mn", "1f", 0.5, 0, 0.5], ["F", "2i", 0.1194, 0.1549, 0.2704], ["F", "2i", 0.2668, 0.1631, 0.7313], ["F", "2i", 0.4484, 0.4024, 0.2884]], "relaxed_in": "r²SCAN+U (U = 1.7 eV on Mn)", "starting_structure": "a calculated one, made by putting other elements into a structure from the Materials Project or the Crystallography Open Database and relaxing it with the learned potential PET-OMat"}, "values": {"electronic_permittivity": 3.14, "refractive_index": 1.77, "principal_refractive_indices": [1.639, 1.823, 1.848], "birefringence": 0.209, "reflectance_below_the_gap": 0.078, "electronic_polarisability_Å3_per_formula_unit": 10.1, "electronic_permittivity_tensor": [[3.29, 0.14, -0.06], [0.14, 2.83, 0.25], [-0.06, 0.25, 3.31]], "born_charges_e": [{"site": "Ag", "mean": 2.68, "tensor": [[2.88, 0.64, -0.06], [-0.09, 2.21, 0.34], [-0.23, 0.37, 2.94]]}, {"site": "Mn", "mean": 4.21, "tensor": [[4.38, -0.91, -0.11], [0.77, 3.74, 0.28], [0.27, 0.21, 4.5]]}, {"site": "F1", "mean": -1.19, "tensor": [[-1.64, -0.24, -1.01], [-0.42, -0.58, -0.39], [-1.07, -0.27, -1.34]]}, {"site": "F2", "mean": -1.16, "tensor": [[-1.21, 0.65, 0.81], [0.47, -0.97, -0.61], [0.75, -0.69, -1.31]]}, {"site": "F3", "mean": -1.09, "tensor": [[-0.77, -0.27, 0.28], [-0.39, -1.43, 0.69], [0.3, 0.67, -1.07]]}]}, "ground_state": {"method": "r²SCAN+U", "program": "dft", "energy_above_hull_meV_per_atom": 0, "magnetic_order": "ferrimagnetic"}, "notes_on_the_results": {"notes": ["Where the gap without exact exchange is narrow or closed, as it is here, HSE06's electronic permittivity can be far off.", "The remaining notes are on the crystal's structure and ground state.", "The crystal has moments on Ag, which has no U, and in our tests on such compounds the gap in r²SCAN+U was typically a third of HSE06's."]}, "run_times": {"this_property": ["HSE06 single point (8 atoms, 80 k-points, spin-polarised): 21 s on 16 vCPUs (AMD EPYC).", "HSE06 DFPT permittivity and Born charges with their ground state (8 atoms, 80 k-points, further k-points of its own for the field's response, spin-polarised): 4.5 min on 16 vCPUs (AMD EPYC).", "Together these used 78 vCPU-minutes."]}}